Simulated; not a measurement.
{"material": "amorphous Sn₇₁Al₁₉Ga₁₀ oxide", "family": "amorphous oxide semiconductors", "design": {"base": "Sn", "second": "Al", "second_percent": 19, "third": "Ga", "third_percent": 10, "fourth": null, "fourth_percent": 0}, "nominal_atomic_percent": {"Al": 6.65, "Ga": 3.5, "O": 64.97, "Sn": 24.87}, "method": "One cell of this glass, which learned potentials quenched from the melt and DFT then relaxed. One cell's values scatter about the glass's. Springs kept the hot anions from pairing. So fast a quench leaves more disorder than a real glass has, and the composition may really crystallise or unmix. VASP then calculated the cells in r²SCAN+rVV10 at one k-point, without spin. A cell counts as relaxed if no force is over 0.15 eV/Å. A learned potential proposes how the ions follow a strain or a field, and directions in which it slides are pinned. That can leave one cell's modulus a fifth too high. The moduli are Voigt's averages, an upper bound. Neighbours are counted within 1.32 times the cation's usual distance to its three nearest anions, and their means are over the cations. The mean bond length averages each kind of bond's median. The formation energy is from the elements' crystals and molecules, whose runs had their own cutoff and k-meshes, with no correction. The electrons' responses are plain r²SCAN's. ε∞ is from our DFT code, by perturbation theory on a 3×3×3 mesh, with the cells as VASP had relaxed them. The ions' part of κ is VASP's, with Born charges from a finite field at one k-point. The spectrum is VASP's, of independent electrons on a 3×3×3 mesh, with the empty bands raised by HSE06's shift. Tauc's line is fitted where α is 30,000 to 200,000 per cm, and no gap is given where it ends well below the cells' lowest transitions. The index is at 633 nm, from our DFT code's ε∞, with that spectrum's dispersion.", "check_against_measurements": {"summary": "Against measurements on dense films and bulk glasses of oxides and oxynitrides, this method's mean error, and its root-mean-square error in a change, were: density 1% low and 5% (45 cases); Young's modulus 18% low and 21% (29 cases); index 1% high and 3% (34 cases); dielectric constant κ 3% low and 37% (76 cases); Tauc gap 13% low and 23% (31 cases, and 1 with no value). Over amorphous materials of all sorts, they were 1% high and 2% for 50 bond lengths, and 1% high and 13% for 53 coordination numbers. No formation energy or thermal conductivity was compared. Those cases had ε∞ from VASP's finite field at one k-point, so the index and κ with our DFT code's ε∞ haven't been compared with measurements.", "properties": {"density": {"bar": "met", "least_change_taken_as_resolved": "12%"}, "Young's modulus": {"bar": "missed, with an error in a change of 21% (23% among films), against a bar of 11% and 64% for predicting no change", "least_change_taken_as_resolved": "26%"}, "refractive index": {"bar": "missed, with an error in a change of 4.1% among films, against a bar of 3.5% and 19% for predicting no change", "least_change_taken_as_resolved": "7%"}, "dielectric constant κ": {"bar": "missed, with an error in a change of 37% (45% among films), against a bar of 15% and 90% for predicting no change", "least_change_taken_as_resolved": "57%"}, "mean bond length": {"bar": "missed, with an error in a change of 2.7% among films, against a bar of 2% and 22% for predicting no change", "least_change_taken_as_resolved": "4%"}, "mean coordination number": {"bar": "missed, with an error in a change of 13% (15% among films), against a bar of 10% and 69% for predicting no change", "least_change_taken_as_resolved": "17%"}}}, "atoms_in_the_cell": {"Al": 6, "Ga": 4, "O": 63, "Sn": 24}, "density_g_per_cm3": 5.927, "youngs_modulus_gpa": 138.227, "mean_coordination": 5.5, "mean_bond_length_angstrom": 2.005, "formation_energy_ev_per_atom": -1.997, "static_dielectric_constant": 13.343, "refractive_index": 2.028, "bulk_modulus_gpa": 124.847, "shear_modulus_gpa": 52.539, "electronic_dielectric_constant": 3.95, "hse06_gap_between_levels_at_gamma_ev": 2.662, "failures": [], "structure_from_the_learned_potential": {"cubic_cell_side_angstrom": 10.639, "positions_angstrom": {"Al": [[5.749, 10.296, 9.953], [2.829, 2.569, 5.346], [10.539, 6.1, 4.917], [0.832, 3.071, 7.799], [5.988, 3.495, 2.977], [7.063, 5.572, 1.43]], "Ga": [[9.765, 9.656, 6.218], [4.076, 5.831, 2.804], [7.591, 0.793, 4.736], [0.3, 2.319, 10.533]], "O": [[8.18, 5.308, 0.019], [6.156, 3.787, 1.127], [2.47, 4.548, 0.65], [3.646, 2.121, 0.099], [8.896, 9.573, 1.439], [9.841, 0.537, 7.152], [1.951, 2.905, 3.673], [4.034, 6.953, 9.78], [1.175, 9.421, 1.82], [3.569, 1.08, 2.579], [1.414, 1.982, 9.077], [10.161, 7.656, 4.007], [4.77, 3.963, 8.976], [1.921, 4.408, 8.054], [2.081, 9.04, 4.147], [7.583, 10.142, 9.401], [5.181, 1.123, 8.971], [6.754, 9.987, 3.639], [1.626, 6.086, 4.166], [3.172, 7.899, 6.875], [6.172, 7.554, 6.423], [9.689, 0.984, 10.252], [9.475, 5.974, 8.523], [1.155, 2.739, 6.114], [5.42, 6.365, 1.624], [6.11, 0.88, 0.689], [0.001, 0.817, 3.585], [4.225, 5.781, 7.42], [2.457, 0.785, 5.054], [3.124, 0.169, 7.621], [7.423, 2.53, 9.304], [9.152, 8.263, 7.298], [7.133, 4.768, 7.507], [3.96, 9.92, 0.024], [8.859, 5.948, 5.733], [10.081, 4.465, 4.234], [0.805, 9.051, 6.742], [4.631, 9.815, 5.504], [7.058, 0.791, 6.592], [6.274, 1.814, 3.472], [6.155, 4.046, 5.072], [4.25, 3.995, 2.892], [7.988, 7.19, 1.51], [1.3, 6.597, 9.54], [4.588, 9.051, 2.704], [5.3, 9.456, 8.357], [7.175, 7.344, 4.022], [0.818, 6.323, 6.475], [6.101, 8.904, 0.434], [2.93, 7.011, 1.876], [1.269, 1.652, 1.28], [6.88, 7.233, 8.989], [4.42, 2.188, 6.339], [0.091, 6.466, 1.77], [8.66, 2.387, 4.823], [3.435, 4.25, 5.611], [1.319, 9.825, 9.616], [4.261, 6.71, 4.446], [9.853, 8.13, 9.995], [7.395, 4.646, 2.954], [10.274, 3.981, 10.314], [8.835, 9.919, 4.711], [9.665, 2.985, 7.925]], "Sn": [[1.281, 7.615, 2.862], [8.489, 8.509, 3.147], [10.278, 5.981, 10.636], [2.82, 2.928, 1.791], [0.05, 2.564, 4.446], [5.58, 2.623, 10.285], [8.087, 4.372, 4.8], [0.319, 7.526, 8.039], [7.869, 8.331, 10.458], [4.353, 8.04, 0.886], [8.504, 4.197, 9.0], [1.832, 0.218, 3.165], [4.935, 7.58, 8.048], [10.546, 9.899, 0.321], [7.837, 6.751, 7.26], [2.577, 9.662, 6.048], [5.136, 0.431, 7.066], [5.412, 0.269, 2.428], [5.549, 8.307, 4.498], [3.03, 5.141, 9.469], [8.523, 1.027, 8.455], [2.794, 0.554, 9.581], [5.157, 4.045, 6.855], [2.796, 6.112, 5.868]]}}, "structure_relaxed_by_dft": {"cubic_cell_side_angstrom": 10.639, "positions_angstrom": {"Al": [[5.755, 10.293, 9.949], [2.829, 2.57, 5.352], [10.544, 6.099, 4.918], [0.835, 3.074, 7.805], [5.983, 3.5, 3.003], [7.052, 5.562, 1.426]], "Ga": [[9.769, 9.661, 6.213], [4.043, 5.822, 2.791], [7.583, 0.799, 4.734], [0.293, 2.318, 10.54]], "O": [[8.165, 5.319, 0.01], [6.141, 3.788, 1.138], [2.493, 4.559, 0.668], [3.643, 2.119, 0.1], [8.889, 9.568, 1.445], [9.843, 0.543, 7.161], [1.948, 2.903, 3.672], [4.038, 6.953, 9.78], [1.16, 9.431, 1.828], [3.576, 1.073, 2.575], [1.416, 1.983, 9.079], [10.156, 7.65, 4.008], [4.77, 3.958, 8.972], [1.934, 4.406, 8.06], [2.077, 9.043, 4.152], [7.584, 10.136, 9.405], [5.195, 1.123, 8.972], [6.748, 9.971, 3.636], [1.63, 6.091, 4.16], [3.174, 7.898, 6.875], [6.174, 7.566, 6.419], [9.687, 0.976, 10.248], [9.48, 5.972, 8.514], [1.157, 2.746, 6.119], [5.41, 6.364, 1.625], [6.107, 0.878, 0.69], [0.009, 0.814, 3.612], [4.249, 5.783, 7.405], [2.47, 0.79, 5.056], [3.129, 0.168, 7.623], [7.425, 2.537, 9.306], [9.156, 8.259, 7.287], [7.132, 4.764, 7.495], [3.958, 9.913, 0.01], [8.866, 5.943, 5.732], [10.091, 4.47, 4.222], [0.813, 9.058, 6.747], [4.636, 9.808, 5.506], [7.057, 0.804, 6.595], [6.274, 1.809, 3.478], [6.154, 4.055, 5.054], [4.243, 3.983, 2.903], [7.97, 7.186, 1.518], [1.308, 6.595, 9.536], [4.578, 9.045, 2.7], [5.31, 9.455, 8.352], [7.176, 7.332, 4.034], [0.823, 6.319, 6.474], [6.096, 8.901, 0.429], [2.91, 7.024, 1.863], [1.273, 1.642, 1.289], [6.884, 7.228, 8.982], [4.423, 2.19, 6.342], [0.079, 6.497, 1.758], [8.661, 2.395, 4.835], [3.436, 4.247, 5.607], [1.322, 9.821, 9.628], [4.253, 6.707, 4.44], [9.852, 8.13, 9.99], [7.405, 4.637, 2.945], [10.271, 3.986, 10.336], [8.836, 9.929, 4.702], [9.673, 2.995, 7.933]], "Sn": [[1.273, 7.628, 2.864], [8.483, 8.504, 3.149], [10.274, 5.987, 10.627], [2.823, 2.922, 1.793], [0.049, 2.568, 4.457], [5.581, 2.623, 10.289], [8.092, 4.379, 4.79], [0.323, 7.521, 8.034], [7.866, 8.319, 10.461], [4.346, 8.041, 0.884], [8.501, 4.205, 8.994], [1.836, 0.224, 3.168], [4.939, 7.581, 8.046], [10.538, 9.893, 0.325], [7.837, 6.755, 7.248], [2.582, 9.662, 6.045], [5.137, 0.43, 7.066], [5.417, 0.26, 2.427], [5.542, 8.294, 4.493], [3.039, 5.145, 9.476], [8.517, 1.026, 8.458], [2.791, 0.551, 9.578], [5.161, 4.044, 6.85], [2.8, 6.11, 5.865]]}}, "run_times": ["r²SCAN response to a field in our DFT code, 4 runs (97 to 100 atoms): 24 to 28 s each on one H100."]}